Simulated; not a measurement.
{"formula": "LiFePO4", "space_group": "Cmcm", "property": "effective masses", "method": {"name": "r²SCAN+U without spin–orbit coupling or phonons, as the bare bands' conductivity masses, averaged over each edge's carriers at 300 K", "program": "The DFT code and BoltzTraP2 26.3.1"}, "notes": ["A carrier's mass is the harmonic mean over directions.", "The distance to the next band is the least at one k-point, among the states within 0.1 eV of the edge.", "The moments are held in their order, which a real crystal may have lost at 300 K. Another order, even of nearly the same energy, can halve or double a heavy mass.", "Values are capped at 50 mₑ. A heavier mass is only rough, and the interpolation's noise can make it far too light.", "These masses can depend strongly on the U, and with the same U two codes differed by a quarter in one of our tests. Real carriers in such a crystal may hop as small polarons, which are left out.", "Coordinates of k are in the reciprocal axes of the conventional cell.", "The remaining notes are on the crystal's structure and ground state.", "The measured crystal that matches it was made under high pressure, and may be only metastable at normal pressure.", "A real form can lie above another if it is made at high pressure or temperature. DFT can also misrank two forms, as r²SCAN puts rutile above anatase, and hcp Co above bcc.", "In our tests on oxides, the gap in r²SCAN with a U missed measured ones by 0.5 eV on average, and was about as often too wide as too narrow.", "r²SCAN+U can choose the wrong magnetic order, or give one to a crystal that really has none."], "caution": "Some of these results are doubtful; see the notes after them.", "structure": {"cell": {"a": 5.588, "b": 8.252, "c": 6.15}, "sites": [["Li", "4c", 0, 0.3358, 0.25], ["Fe", "4a", 0, 0, 0], ["P", "4c", 0, 0.6494, 0.25], ["O", "8f", 0, 0.2458, 0.5449], ["O", "8g", 0.2217, 0.5349, 0.25]], "relaxed_in": "r²SCAN+U (U = 2.5 eV on Fe)", "starting_structure": "a measured one from the Crystallography Open Database"}, "values": {"electron_mass_mₑ": 48, "electron_masses_by_direction_mₑ": {"along a": 27, "along b": "over 50", "along c": "over 50"}, "electron_density_of_states_mass_mₑ": 35, "effective_density_of_conduction_states_at_300_K_per_cm3": 5.3e+21, "conduction_bottom_at": "zone-boundary point k = (0, 1, 0)", "distance_to_the_next_conduction_band_of_its_spin_eV": 0.0, "hole_mass_mₑ": 9.9, "hole_masses_by_direction_mₑ": {"along a": 4.8, "along c": 10, "along b": "over 50"}, "hole_density_of_states_mass_mₑ": 15, "effective_density_of_valence_states_at_300_K_per_cm3": 1.5e+21, "valence_top_at": "zone-boundary point k = (0.5, 0.5, 0)", "distance_to_the_next_valence_band_of_its_spin_eV": 1.17}, "ground_state": {"method": "r²SCAN+U", "program": "dft", "energy_above_hull_meV_per_atom": 12, "magnetic_order": "antiferromagnetic"}, "notes_on_the_results": {"notes": ["Electrons, whose edge lies at the zone-boundary point k = (0, 1, 0): 27.3 mₑ along a, 61 along b and 110 along c, with a harmonic mean of 48.2. Their density-of-states mass, with all bands and valleys, is 35.4 mₑ. At the edge's own wavevector, the next band of its spin lies 0.07 eV higher. Among the states within 0.1 eV of the edge, that vertical distance falls to zero.", "Holes, whose edge lies at the zone-boundary point k = (0.5, 0.5, 0): 4.84 mₑ along a, 10.4 along c and 1900 along b, with a harmonic mean of 9.88. Their density-of-states mass, with all bands and valleys, is 15.4 mₑ. At the edge's own wavevector, the next band of its spin lies 1.45 eV lower. Among the states within 0.1 eV of the edge, that vertical distance falls to about 1.17 eV.", "The remaining notes are on the crystal's structure and ground state.", "The crystal lies 12 meV per atom above another structure of this formula, a measured one (COD 4001845) in space group Pnma.", "In rougher runs, whose k-points may differ, another magnetic order has nearly the lowest one's energy, and a gap in r²SCAN+U that is about 0.6 eV narrower."], "on_the_method": {"known_error": "We have no test on magnets or on bands as narrow as its electrons' and holes', whose masses depend strongly on the functional and the U, and whose real carriers often hop as small polarons."}}, "run_times": {"this_property": ["r²SCAN+U single point with band energies, 5 runs (14 atoms, 288 k-points, spin-polarised): from 11 s (bands at 1 k-point) to 27 s (bands at 320 k-points) on 16 vCPUs (AMD EPYC), summing to 96 s.", "BoltzTraP2, band interpolation and Boltzmann transport (14 atoms, 8 bands, 368 irreducible k-points): 5 s on 4 vCPUs (AMD EPYC).", "Together these used 26 vCPU-minutes."]}}